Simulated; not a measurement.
{"formula": "BiNiTaO6", "space_group": "P4_2nm", "property": "phonon spectrum", "method": {"name": "harmonic phonons by finite displacements in r²SCAN+U", "program": "The DFT code for the forces and phonopy 4.13 for the interpolation, with our own scripts for the force constants and sums", "known_error": "In our tests of r²SCAN on magnetic insulators, mostly with a U, the highest optical frequency at Γ, without any longitudinal shift, was typically 1% from the measured one and at worst 35% (17 crystals), and the entropy, which lacks the spins' part, up to 22% too low (4)."}, "notes": ["The force constants are from frozen waves at 8 distinct wavevectors, on a superlattice that is at least 9 Å across.", "Its magnetic state has less symmetry than its space group, as has any distortion that comes with it, which can split modes, and where it makes two kinds of one named point, the softer is listed.", "The LO–TO splitting is from Born charges and ε∞ found by perturbation theory with PBEsol+U, on the crystal as relaxed in PBEsol+U, with a U of 6.2 eV on Ni, so the longitudinal modes and the highest frequency are less sure than the rest.", "On a superlattice under 10 Å across the displacements may be off by 5% or more, since it has few of the long waves on which they rest.", "The sums over the modes are given whether or not the crystal survives to each temperature, and leave out anharmonicity, thermal expansion and the spins' part.", "An instability between the calculated wavevectors could be missed, as could a weak one to a uniform strain.", "The Debye temperature is that of a Debye spectrum with the same mean frequency, and can lie far from the usual one, which rests on the sound waves.", "The dispersion's lines are in the reciprocal axes of the conventional cell, and run from Γ up to the wave that doubles the primitive cell. A point with * is interpolated, which is least sure for the lowest branches, and can make a real mode imaginary. At ζ = 0 the longitudinal modes have their shift for that direction. On a superlattice under 10 Å across, a low mode with * can be off by half or more, as one was in our test of HfVGe. The moments make some equivalent directions unlike. Each line is only one of those, and its indices don't say which.", "The vibrations are calculated without spin–orbit coupling, which can shift them with such heavy atoms.", "The remaining notes are on the crystal's structure and ground state.", "In our tests on oxides of divalent Mn or Ni, the gap in r²SCAN with a U was mostly too narrow, by up to 1.8 eV.", "r²SCAN+U can choose the wrong magnetic order, or give one to a crystal that really has none."], "structure": {"cell": {"a": 4.785, "c": 9.419}, "sites": [["Bi", "2a", 0, 0, 0], ["Ni", "2a", 0, 0, 0.3305], ["Ta", "2a", 0, 0, 0.6623], ["O", "4c", 0.1908, 0.1908, 0.5063], ["O", "4c", 0.1938, 0.1938, 0.8244], ["O", "4c", 0.2036, 0.2036, 0.1674]], "relaxed_in": "r²SCAN+U (U = 2.4 eV on Ni)", "starting_structure": "a calculated one from the Alexandria database"}, "values": {"has_imaginary_modes": false, "highest_frequency_cm-1": 796, "optical_frequencies_at_gamma_cm-1": [54, 54, 114, 126, 130, 130, 160, 160, 179, 179, 184, 187, 217, 220, 220, 224, 230, 230, 246, 250, 254, 254, 275, 275, 300, 344, 355, 377, 390, 390, 436, 438, 438, 447, 447, 457, 490, 490, 492, 520, 520, 532, 587, 587, 606, 606, 621, 626, 637, 783, 795], "frequencies_at_zone_boundary_cm-1": {"Z": [41, 41, 47, 47, 107, 107, 120, 120, 141, 141, 157, 157, 180, 180, 195, 195, 219, 219, 226, 226, 254, 254, 260, 260, 268, 268, 275, 275, 368, 368, 392, 392, 429, 429, 447, 447, 447, 447, 489, 489, 499, 499, 526, 526, 577, 577, 606, 606, 623, 623, 644, 644, 791, 791], "M": [49, 49, 67, 67, 94, 94, 124, 124, 132, 132, 190, 190, 204, 204, 208, 208, 227, 227, 249, 249, 250, 250, 255, 255, 273, 273, 287, 287, 320, 320, 398, 398, 400, 400, 433, 433, 441, 441, 468, 468, 495, 495, 502, 502, 519, 519, 604, 604, 607, 607, 704, 704, 794, 794], "A": [49, 49, 68, 68, 111, 111, 120, 125, 148, 148, 177, 178, 191, 191, 200, 200, 227, 229, 246, 249, 249, 251, 265, 265, 286, 289, 292, 292, 306, 306, 382, 411, 411, 420, 429, 434, 435, 443, 459, 459, 480, 497, 497, 500, 530, 530, 604, 604, 604, 613, 702, 704, 791, 796], "X": [72, 72, 106, 106, 112, 112, 124, 124, 131, 131, 154, 154, 183, 183, 208, 208, 228, 229, 237, 237, 249, 249, 264, 264, 278, 278, 300, 300, 343, 343, 377, 377, 410, 410, 433, 433, 445, 445, 466, 466, 491, 491, 542, 542, 582, 582, 590, 590, 616, 616, 687, 687, 787, 787], "R": [80, 80, 97, 97, 118, 118, 121, 121, 138, 138, 171, 171, 177, 177, 205, 205, 212, 212, 231, 231, 252, 252, 268, 268, 277, 277, 302, 302, 338, 338, 382, 382, 389, 389, 435, 435, 447, 447, 467, 467, 501, 501, 543, 543, 584, 584, 589, 589, 615, 615, 687, 687, 786, 786]}, "dispersion_cm-1": {"(ζ, 0, 0)": {"ζ = 0": [0, 0, 0, 54, 54, 114, 126, 130, 133, 160, 160, 179, 184, 187, 195, 217, 220, 224, 228, 230, 235, 246, 250, 254, 275, 275, 300, 323, 344, 355, 377, 390, 392, 436, 438, 438, 447, 456, 457, 490, 492, 511, 520, 532, 556, 587, 587, 606, 621, 626, 637, 702, 783, 795], "ζ = 1/4*": [46, 68, 72, 73, 86, 115, 123, 130, 139, 142, 145, 167, 175, 193, 213, 219, 220, 227, 230, 236, 237, 253, 261, 263, 267, 277, 291, 324, 338, 358, 364, 387, 395, 431, 435, 436, 446, 449, 463, 469, 499, 505, 522, 543, 568, 584, 585, 594, 620, 620, 660, 701, 784, 792], "ζ = 1/2": [72, 72, 106, 106, 112, 112, 124, 124, 131, 131, 154, 154, 183, 183, 208, 208, 228, 229, 237, 237, 249, 249, 264, 264, 278, 278, 300, 300, 343, 343, 377, 377, 410, 410, 433, 433, 445, 445, 466, 466, 491, 491, 542, 542, 582, 582, 590, 590, 616, 616, 687, 687, 787, 787]}, "(ζ, ζ, 0)": {"ζ = 0": [0, 0, 0, 54, 54, 114, 126, 130, 133, 160, 160, 179, 184, 187, 195, 217, 220, 224, 228, 230, 235, 246, 250, 254, 275, 275, 300, 323, 344, 355, 377, 390, 392, 436, 438, 438, 447, 456, 457, 490, 492, 511, 520, 532, 556, 587, 587, 606, 621, 626, 637, 702, 783, 795], "ζ = 1/4*": [52, 58, 58, 90, 111, 115, 124, 125, 127, 147, 162, 164, 189, 194, 207, 208, 225, 233, 237, 245, 245, 251, 258, 261, 268, 273, 284, 320, 327, 355, 366, 388, 397, 424, 431, 432, 444, 459, 463, 476, 483, 499, 523, 524, 549, 581, 590, 603, 603, 616, 669, 717, 784, 795], "ζ = 1/2": [49, 49, 67, 67, 94, 94, 124, 124, 132, 132, 190, 190, 204, 204, 208, 208, 227, 227, 249, 249, 250, 250, 255, 255, 273, 273, 287, 287, 320, 320, 398, 398, 400, 400, 433, 433, 441, 441, 468, 468, 495, 495, 502, 502, 519, 519, 604, 604, 607, 607, 704, 704, 794, 794]}, "(0, 0, ζ)": {"ζ = 0": [0, 0, 0, 54, 54, 114, 126, 130, 130, 160, 160, 179, 179, 184, 187, 220, 220, 220, 224, 230, 230, 246, 252, 254, 254, 275, 275, 300, 355, 377, 390, 390, 436, 438, 438, 447, 447, 457, 490, 490, 492, 503, 520, 520, 565, 587, 606, 606, 621, 624, 637, 642, 785, 795], "ζ = 1/4*": [25, 25, 52, 52, 57, 121, 125, 125, 130, 158, 158, 167, 174, 187, 187, 205, 220, 220, 228, 228, 241, 253, 254, 254, 258, 275, 275, 290, 360, 374, 391, 391, 433, 433, 440, 447, 447, 454, 489, 489, 494, 502, 523, 523, 569, 584, 606, 606, 622, 624, 640, 643, 787, 794], "ζ = 1/2": [41, 41, 47, 47, 107, 107, 120, 120, 141, 141, 157, 157, 180, 180, 195, 195, 219, 219, 226, 226, 254, 254, 260, 260, 268, 268, 275, 275, 368, 368, 392, 392, 429, 429, 447, 447, 447, 447, 489, 489, 499, 499, 526, 526, 577, 577, 606, 606, 623, 623, 644, 644, 791, 791]}}, "density_of_states": {"bin_width_cm-1": 40, "percent_of_modes": [0, 5, 6, 9, 6, 9, 13, 4, 3, 5, 7, 7, 5, 4, 4, 5, 1, 3, 0, 4]}, "mean_frequency_cm-1": 347, "mean_frequency_by_element_cm-1": {"Bi": 157, "Ni": 212, "Ta": 161, "O": 432}, "debye_temperature_of_the_mean_frequency_K": 666, "widest_gap_cm-1": 66, "branch_groups": [{"branches": 50, "range_cm-1": [0, 627], "kinetic_energy_percent": {"O": 64, "Bi": 12, "Ni": 12, "Ta": 12}}, {"branches": 2, "range_cm-1": [636, 717], "kinetic_energy_percent": {"O": 96}}, {"branches": 2, "range_cm-1": [783, 796], "kinetic_energy_percent": {"O": 99}}], "zero_point_energy_meV_per_atom": 64.5, "vibrational_free_energy_meV_per_atom": {"50 K": 64, "100 K": 63, "200 K": 53, "298 K": 36, "600 K": -53, "1000 K": -226}, "vibrational_entropy_J_per_K_mol_atoms": {"50 K": 1.4, "100 K": 5.1, "200 K": 13.2, "298 K": 20.1, "600 K": 35.2, "1000 K": 47.4}, "isochoric_heat_capacity_J_per_K_mol_atoms": {"50 K": 3.0, "100 K": 8.1, "200 K": 15.4, "298 K": 19.3, "600 K": 23.2, "1000 K": 24.3}, "isochoric_specific_heat_at_298_K_J_per_g_K": 0.319, "mean_on_site_force_constant_N_per_m": {"Bi": 452, "Ni": 174, "Ta": 397, "O": 204}, "rms_displacement_along_one_axis_at_298_K_Å": {"Bi": 0.062, "Ni": 0.067, "Ta": 0.064, "O": 0.08}, "rms_displacement_along_one_axis_at_0_K_Å": {"Bi": 0.027, "Ni": 0.039, "Ta": 0.028, "O": 0.055}, "rms_displacement_by_axis_at_298_K_Å": {"Bi": {"c": 0.055, "perpendicular to c": 0.066}, "Ni": {"c": 0.061, "perpendicular to c": 0.07}, "Ta": {"c": 0.057, "perpendicular to c": 0.067}, "O": {"c": 0.071, "perpendicular to c": 0.083}}}, "ground_state": {"method": "r²SCAN+U", "program": "dft", "energy_above_hull_meV_per_atom": 60, "magnetic_order": "antiferromagnetic"}, "notes_on_the_results": {"notes": ["The optical frequencies at Γ are without the shift of the longitudinal modes, which takes none above the highest.", "The zone's boundary is listed only where a wave doubles the cell. The softest mode there has 44% of its kinetic energy on Ta and 42% on Bi, and moves the atoms mostly perpendicular to c.", "The forces are those of its calculated antiferromagnetic order at 0 K."]}, "run_times": {"this_property": ["r²SCAN+U single point, 245 runs (spin-polarised): from 53 s (36 atoms, 64 k-points) to 3.7 min (72 atoms, 32 k-points) on 16 vCPUs (AMD EPYC), summing to 8.4 h.", "PBEsol+U single point (36 atoms, 24 k-points, spin-polarised): 47 s on 4 vCPUs (AMD EPYC).", "PBEsol+U single point (36 atoms, 90 k-points, spin-polarised): 32 s on 16 vCPUs (AMD EPYC).", "PBEsol+U relaxation (36 atoms, 24 k-points, spin-polarised, 5 steps): 22 s on 16 vCPUs (AMD EPYC).", "PBEsol+U single point with band energies, 3 runs (36 atoms, 90 k-points, spin-polarised): from 39 s (bands at 10 k-points) to 76 s (bands at 74 k-points) on 16 vCPUs (AMD EPYC), summing to 2.6 min.", "PBEsol+U DFPT permittivity and Born charges with their ground state (36 atoms, 60 k-points, further k-points of its own for the field's response, spin-polarised): 2.9 min on 16 vCPUs (AMD EPYC).", "phonopy, phonon spectrum and thermal properties from given force constants (18 atoms): 4 s on 4 vCPUs (AMD EPYC).", "phonopy, phonon density of states from given force constants (18 atoms): 3 s on 4 vCPUs (AMD EPYC).", "phonopy, phonon dispersion from given force constants (18 atoms): 1 s on 4 vCPUs (AMD EPYC).", "Together these used 136 vCPU-hours."]}}